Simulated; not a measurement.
{"formula": "YNi9In2", "space_group": "P4/mbm", "property": "relaxed structure and formation energy", "method": {"name": "r²SCAN", "program": "dft", "known_error": "On magnetic metals in our tests, it missed measured formation enthalpies by 0.08 eV per atom and volumes by 2% on average. Its competing phases and elements may have used one too. Put on one zero, their energies agreed within 0.13 meV per atom in nine of ten, but about one magnetic run in fifty ended in another state."}, "notes": ["A learned potential took the relaxation's first steps, and DFT finished it. No distortion of lower symmetry was looked for, except any that an order of spins or orbitals brings, so the crystal may be unstable against one.", "The hull is built from a list of measured and predicted phases of these elements, in the same method. Most of those were relaxed by a learned potential and then loosely by DFT, which in a few left the potential's cell as it was.", "In our tests the cohesive energies of 22 transition metals missed by 0.4 eV per atom on average, and a compound carries its elements' errors in proportion.", "The states at the Fermi level are averaged over about 0.1 eV.", "A label such as Ni1 counts that element's sites, in the structure's order.", "Our list of phases has no other structure of this formula, so none was compared.", "r²SCAN can give a metal moments that are too large, or that the real one lacks, and can choose the wrong order."], "values": {"formation_energy_eV_per_atom": -0.216, "energy_above_hull_meV_per_atom": 4, "cohesive_energy_eV_per_atom": 4.45, "band_gap_eV": 0.0, "states_at_fermi_level_per_eV_per_atom": 0.76, "unenhanced_sommerfeld_coefficient_mJ_per_K2_per_mol_of_atoms": 1.79, "density_g_per_cm3": 8.75, "volume_Å3_per_atom": 13.39, "magnetic_order": "antiferromagnetic", "kind_of_order_is_decided_in_this_method": true, "net_moment_μB_per_formula_unit": 0.0, "dimensions_of_bonding": 3, "is_polar": false, "nearest_neighbours_Å": {"Ni–Ni": 2.36, "Ni–In": 2.6, "Y–Ni": 3.0}, "neighbours": {"Y": "16 Ni (8 at 3.00 and 8 at 3.24 Å) and 4 In at 3.22 Å", "Ni1": "8 Ni (4 at 2.36 and 4 at 2.45 Å) and 4 In at 2.82 Å [icosahedron]", "Ni2": "8 Ni at 2.44 to 2.64 Å, 2 In at 2.83 Å and 2 Y at 3.00 Å [distorted icosahedron]", "Ni3": "7 Ni at 2.36 to 2.49 Å, 3 In (1 at 2.60 and 2 at 2.77 Å) and 2 Y at 3.24 Å [icosahedron]", "In": "12 Ni at 2.60 to 2.83 Å, 1 In at 2.87 Å and 2 Y at 3.22 Å"}, "lowest_mixture_of_other_formulas": [{"formula": "YNi5", "space_group": "P6/mmm", "share_of_atoms": 0.5, "formation_energy_eV_per_atom": -0.292, "structure_is_from": "the Materials Project"}, {"formula": "NiIn", "space_group": "P6/mmm", "share_of_atoms": 0.333, "formation_energy_eV_per_atom": -0.222, "structure_is_from": "the Materials Project"}, {"formula": "Ni", "share_of_atoms": 0.167}], "energy_above_that_mixture_meV_per_atom": 4}, "structure": {"cell": {"a": 8.143, "c": 4.846}, "sites": [["Y", "2a", 0, 0, 0], ["Ni", "2c", 0, 0.5, 0.5], ["Ni", "8j", 0.0645, 0.2065, 0.5], ["Ni", "8k", 0.1762, 0.6762, 0.2522], ["In", "4g", 0.3752, 0.8752, 0]], "relaxed_in": "r²SCAN", "before_relaxation": {"source": "a calculated one from the Materials Project", "space_group": "P4/mbm", "cell": {"a": 8.223, "c": 4.828}, "sites": [["Y", "2a", 0, 0, 0], ["Ni", "2c", 0, 0.5, 0.5], ["Ni", "8j", 0.0633, 0.2058, 0.5], ["Ni", "8k", 0.1765, 0.6765, 0.2487], ["In", "4g", 0.3756, 0.8756, 0]]}}, "notes_on_the_results": {"notes": ["The formation energy is relative to hcp Y (ferromagnetic in r²SCAN, unlike the real metal; the moments lower it by about 40 meV per atom), ferromagnetic fcc Ni and tetragonal In.", "The relaxed crystal is itself among the listed phases, one from the Materials Project, and the Materials Project or the COD lists a sample in its space group."]}, "run_times": {"relaxation_and_ground_state": ["r²SCAN single point, 2 runs (24 atoms): 19 s (90 k-points, light settings) and 41 s (45 k-points, spin-polarised) on 4 vCPUs (AMD EPYC).", "r²SCAN single point, 6 runs (spin-polarised): from 15 s (24 atoms, 108 k-points, light settings) to 96 s (48 atoms, 150 k-points) on 16 vCPUs (AMD EPYC), summing to 4.9 min.", "r²SCAN relaxation, 2 runs (spin-polarised): 44 s (24 atoms, 128 k-points, 5 steps) and 2.5 min (48 atoms, 150 k-points, 4 steps) on 16 vCPUs (AMD EPYC).", "r²SCAN single point, 18 runs (spin-polarised, light settings): from 42 s to 8.2 min (both of those: 24 atoms, 90 k-points) on 16 vCPUs (AMD EPYC), summing to 52 min.", "r²SCAN single point with band energies (48 atoms, 150 k-points, bands at 58 k-points, spin-polarised): 2.7 min on 16 vCPUs (AMD EPYC).", "Together these used 17 vCPU-hours."]}}